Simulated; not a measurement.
{"fragment": "MoI", "formula": "MoI", "face": "tetragonal MoSi₂(112)", "about": "Part of a network of reactions for the thermal atomic layer deposition of MoSi2 on itself. The slab was cut from the crystal at rev-vdW-DF2's lattice (a = 3.215, c = 7.867 Å), and is 8.3 Å thick, with its lowest 57% of atoms held and Si outermost. In rev-vdW-DF2 it had the lowest surface energy of 19 endings of 9 low-index faces that aren't polar, each in its smallest cell, at chemical potentials midway between those of the film's equilibria with its two neighbouring solids. In rev-vdW-DF2's tests of this slab with Cl, CO and an adatom, a finer k-mesh than the energies' moved an energy of adsorption by up to 0.02 eV (1.8%), a wider cell (where the site was the same) by 0.03 eV (2.3%), and more held layers by 0.09 eV (7.4%), where the percentages are of those energies' mean size. Its outer atoms shift off their symmetric places, in patterns that lie within 0.02 eV a cell of one another. The film is taken to be this form of the crystal, though it may grow in another, or be amorphous.", "method": "Plane-wave PAW DFT. rev-vdW-DF2 made the structures and vibrations, from starts that learned potentials proposed, and r²SCAN+rVV10, optB88-vdW and RPBE are single points on those structures. optB88-vdW is close kin to rev-vdW-DF2, so their agreement shows little, and RPBE has no dispersion, so it binds large fragments too weakly. A star marks what is adsorbed. Each fragment is alone in its cell on a clean face, where a film that grows is crowded and rough. Energies are electronic, with no zero-point energy unless they say so. The slab is Mo24Si60, with its lowest 48 atoms held, in a cell of 1.24 nm² by 25 Å, with a dipole correction. Its k-mesh is 2×2 shifted for structures and 3×3 for energies, which are extrapolated from a Gaussian smearing of 0.2 eV. Each energy had a search for lower electronic states. rev-vdW-DF2's also tested for a magnet, and the other methods have spin only where it found one. Free molecules and solids were relaxed in rev-vdW-DF2 too, in cells and meshes of their own, and each method has one cutoff for them and the slab. Atoms count as bonded within 1.22 times the sum of their covalent radii plus 0.1 Å, and hollows of different stacking aren't told apart. Wavenumbers are with the slab held still, so by the reduced mass the stretch of a bond to one of its atoms is too low, by up to about half where that atom is much the lighter.", "search": "The learned potential PET-MAD relaxed 40 starts, which were made by docking it at random sites. It then tried 16 changes to the lowest. Another learned potential relaxed 48 more starts. DFT relaxed 5 of the proposed structures.", "known_errors": ["Against 9 binding energies of H, O and small molecules on Ru, Rh and Ir, derived from measurements, the mean absolute error was 0.33 eV (29% of the mean size) in rev-vdW-DF2, 0.49 (43%) in r²SCAN+rVV10, 0.33 (29%) in optB88-vdW and 0.29 (25%) in RPBE. In rev-vdW-DF2, all of them were too strong. RPBE's error is mostly that of NH₃ and two alkanes, which it binds too weakly or not at all. In rev-vdW-DF2, 7 differences between them of over 0.2 eV (0.61 on average) were 25% off, and 100% had the right sign. So rev-vdW-DF2 missed our pass mark (0.2 eV and 25%, with differences under 50% off and 85% right in sign). Trends between faces are barely tested. No measured case had a halogen, a precursor or a large ligand, or was on Mo or a compound.", "In all 26 whole reactions that were checked against tabulated enthalpies (of metal halides, carbonyls and RuO₄), all four methods put the way from the gaseous precursor to the film too far uphill, by a mean 1.6 to 1.9 eV a molecule (47% to 57% of the mean size). Their spread doesn't show this error, and how it's shared among the steps is unknown.", "A random 75 early fragments were searched again, about three times as hard and from another seed. In rev-vdW-DF2 that found a state over 0.1 eV lower (3% of a mean formation energy) in 6 of them, by at most 0.8 eV. The larger ones among them had had about 50 to 65 starts on PET-MAD, where later ones have 112."], "formation_energy_eV": {"reaction": "Mo(solid) + HI(g) → MoI* + 0.5 H2(g)", "rev-vdW-DF2": -1.62, "r²SCAN+rVV10": -1.82, "optB88-vdW": -1.67, "RPBE": -1.53, "range": "0.29 eV, 17% of their mean size (0.20 eV without RPBE)", "signs": "agree"}, "in_rev-vdW-DF2": {"bonded": "Mo to 2 Mo and 5 Si", "bonds_to_the_slab_Å": {"Mo1–Si(s)": [2.49, 2.5, 2.51, 2.56, 2.57], "Mo1–Mo(s)": [3.23, 3.24]}, "own_bonds_Å": {"Mo1–I2": 2.62}, "bader_charge_e": -0.04, "bader_charges_e": {"Mo1": 0.34, "I2": -0.38}, "work_function_eV": {"clean": 4.58, "with_it": 4.84}, "d_band_centre_of_the_bonded_atoms_when_clean_eV": -0.28, "largest_move_of_a_slab_atom_Å": 0.3, "wavenumbers_cm-1": "18 22 107 174 193 261", "poses_and_their_eV_above_it_on_the_structures_mesh": [["Mo to 2 Mo and 5 Si", 0.0], ["Mo to 1 Mo and 4 Si", 1.5]], "structure_Å": "Mo1 0.00 0.00 0.79; I2 -0.22 -0.23 3.40; Si(s) 0.03 0.04 -1.78; Mo(s) -0.75 2.47 -1.15; Mo(s) 2.47 -0.74 -1.15; Si(s) -1.58 -1.57 -0.48; Si(s) 1.60 1.57 -0.27; Si(s) -2.24 0.83 0.06; Si(s) 0.83 -2.25 0.06"}, "run_times": ["a search for a fragment's poses with the learned potential PET-MAD (86 atoms): 214 s on 16 vCPUs (AMD EPYC).", "relaxations with a learned potential, and not DFT (86 atoms): 3 s on one shared H100.", "rev-vdW-DF2 relaxation of a slab, 6 runs (84 to 86 atoms): 23 to 158 s each on 16 vCPUs (AMD EPYC).", "rev-vdW-DF2 single point on a slab, with a search for lower electronic states, 3 runs (84 to 86 atoms): 16 to 304 s each on 16 vCPUs (AMD EPYC).", "r²SCAN+rVV10 single point on a slab, with a search for lower electronic states, 2 runs (84 to 86 atoms): 83 to 92 s each on 16 vCPUs (AMD EPYC).", "optB88-vdW single point on a slab, with a search for lower electronic states, 2 runs (84 to 86 atoms): 29 to 47 s each on 16 vCPUs (AMD EPYC).", "RPBE single point on a slab, with a search for lower electronic states, 2 runs (84 to 86 atoms): 41 s each on 16 vCPUs (AMD EPYC).", "rev-vdW-DF2 force constants of an adsorbate by finite differences in the DFT code (86 atoms): 167 s on 16 vCPUs (AMD EPYC)."]}